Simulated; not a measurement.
{"formula": "C13H16N2O5", "space_group": "P-1", "property": "Bader charges", "method": {"name": "r²SCAN+rVV10, with Bader's analysis of the density", "program": "our DFT code", "known_error": "In our tests on over 100 crystals, our DFT code's and VASP's mean charges of an element differed by 0.01 e in the median, and by about 0.3 e at most, in perchlorates, where our DFT code's match a calculation with all the electrons."}, "notes": ["Sites are numbered by element in the order of the structure's list, and are given only where an element's atoms differ by 0.05 e or more.", "A Bader charge is not an oxidation state: in a salt it's usually smaller, and in an alloy it also counts how the atoms share the space.", "Our own script averages the atoms' charges, and gives any maximum of the density on a bond between two like atoms of a non-metal or metalloid to those atoms.", "The remaining notes are on the crystal's structure and ground state.", "In a crystal of molecules, the gap in r²SCAN+rVV10 was typically 35 to 45% narrower than by G₀W₀ in our tests."], "caution": "The crystal's structure or ground state is in some doubt; see the notes after the results.", "structure": {"cell": {"a": 7.09, "b": 8.675, "c": 11.165, "alpha": 82.03, "beta": 82.51, "gamma": 67.55}, "sites": [["C", "2i", 0.1494, 0.2872, 0.2804], ["C", "2i", 0.1895, 0.105, 0.3099], ["C", "2i", 0.1948, 1.0073, 0.2207], ["C", "2i", 0.2287, 0.2263, 0.708], ["C", "2i", 0.2423, 0.3233, 0.9069], ["C", "2i", 0.2289, 0.0276, 0.4288], ["C", "2i", 0.2618, 0.1744, 0.8417], ["C", "2i", 0.2634, 0.081, 0.6366], ["C", "2i", 0.238, 0.8352, 0.2427], ["C", "2i", 0.249, 0.7333, 0.145], ["C", "2i", 0.2655, 0.8563, 0.4551], ["C", "2i", 0.2695, 0.7655, 0.362], ["C", "2i", 0.2751, 0.7207, 0.9345], ["H", "2i", 0.0171, 0.3649, 0.336], ["H", "2i", 0.0738, 0.3187, 0.6967], ["H", "2i", 0.0851, 0.4147, 0.9099], ["H", "2i", 0.1195, 0.3263, 0.1857], ["H", "2i", 0.1518, 0.1181, 0.884], ["H", "2i", 0.1528, 0.6717, 0.9456], ["H", "2i", 0.1662, 0.0655, 0.1291], ["H", "2i", 0.1883, 0.2513, 0.4891], ["H", "2i", 0.2865, 0.2852, 0.9998], ["H", "2i", 0.2819, 0.3153, 0.2953], ["H", "2i", 0.2967, 0.7957, 0.5454], ["H", "2i", 0.2647, 0.808, 0.8537], ["H", "2i", 0.3306, 0.2907, 0.6662], ["H", "2i", 0.3406, 0.3876, 0.8595], ["H", "2i", 0.4125, 0.0753, 0.8505], ["H", "2i", 0.423, 0.617, 0.9308], ["O", "2i", 0.1945, 0.5391, 0.4576], ["O", "2i", 0.2505, 0.5912, 0.1621], ["O", "2i", 0.2578, 0.8148, 0.0351], ["O", "2i", 0.3186, 0.9356, 0.6806], ["O", "2i", 0.4963, 0.4905, 0.3641], ["N", "2i", 0.2278, 0.1274, 0.5159], ["N", "2i", 0.3236, 0.5838, 0.3953]], "relaxed_in": "r²SCAN+rVV10", "starting_structure": "a measured one from the Crystallography Open Database"}, "values": {"mean_charges_e": {"C": 0.32, "H": 0.08, "O": -0.91, "N": -0.45}, "charges_of_unlike_sites_e": {"C1": -0.02, "C2": 0.03, "C3": 0.0, "C4": -0.02, "C5": -0.02, "C6": 0.43, "C7": 0.05, "C8": 1.49, "C9": 0.03, "C10": 1.64, "C11": 0.04, "C12": 0.18, "C13": 0.39, "H1": 0.04, "H2": 0.05, "H3": 0.01, "H4": 0.03, "H5": 0.0, "H6": 0.04, "H7": 0.08, "H8": 0.46, "H9": 0.0, "H10": 0.07, "H11": 0.17, "H12": 0.12, "H13": 0.05, "H14": 0.01, "H15": 0.02, "H16": 0.07, "O1": -0.49, "O2": -1.22, "O3": -1.15, "O4": -1.23, "O5": -0.46, "N1": -1.32, "N2": 0.42}, "mean_basin_volumes_Å3": {"C": 8.7, "H": 6.0, "O": 16.0, "N": 9.6}}, "ground_state": {"method": "r²SCAN+rVV10", "program": "our DFT code", "energy_above_hull_meV_per_atom": 261, "magnetic_order": "none"}, "notes_on_the_results": {"notes": ["The remaining notes are on the crystal's structure and ground state.", "Its volume ends 9% smaller and its cell's a ends 7% shorter than in the measured structure from which it began. The calculation leaves out thermal and zero-point expansion."]}, "run_times": {"this_property": ["Our DFT code, r²SCAN+rVV10 single point with Bader charges (72 atoms, 80 k-points): 35 s on 16 vCPUs (Intel Xeon)."]}}